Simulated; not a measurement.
{"conductor": "Mo (bcc)", "boundary": "Σ5 (310)[001] symmetric tilt boundary", "disorientation_deg": 36.9, "guest": "N", "series": ["The resistance that guests add to the Σ5 (310)[001] symmetric tilt boundary of Mo (bcc)", "The resistance that N adds to conductors' grain boundaries"], "method": "Landauer transmission at zero bias between two semi-infinite perfect crystals, from plane-wave PAW DFT in our DFT code, in r²SCAN, PBEsol and LAK (the meta-GGA of Lebeda, Aschebrock and Kümmel), all on one structure. The junction's potential comes from a slab of 50 atoms, with about 15 Å or more of each crystal, k-points that span 38 Å or more, a Gaussian smearing of 0.1 eV and no search for lower electronic states. The program then solved that slab again with Fermi–Dirac occupations at 300 K, on k-points that it chose for an error of 1% in the resistance (612 inequivalent ones in r²SCAN, where the table of runs counts the first run's). Each crystal's potential comes from a bulk run of its own. The plane waves fade out smoothly around 510 eV in r²SCAN, 480 eV in PBEsol and 570 eV in LAK. The conductance per area, G, is averaged over the electrons' energies at 300 K, with the atoms at rest, and is summed over 1,520 inequivalent k-points in r²SCAN, which the program refined. With G₁ and G₂ the perfect crystals' ballistic conductances, the specific resistance is 1/G − (1/G₁ + 1/G₂)/2, a formula that takes the arriving electrons' directions to be randomised. 1 fΩ m² is 10⁻¹⁵ Ω m². Those sizes and methods are of the cell with 6.37 guests per nm². The clean boundary has the same cutoffs, in its own repeat.", "structure_found_by": "The clean boundary is flat, ordered and at 0 K. 1,734 trials on interatomic potentials, ranked by the learned potential PET-MAD, proposed its forms. r²SCAN relaxed the best in a periodic bicrystal, whose boundaries are about 13 Å apart, and this is the lowest that ended soundly, or the simplest that ties with it. It was then set between two perfect crystals at r²SCAN's lattice, which were held at the offset of that bicrystal's grains, and r²SCAN relaxed the 19 Å between them again, in a slab with about 7 Å or more of each. At 1.27 guests per nm², a learned potential proposed the guest's sites, r²SCAN relaxed 7 of them, and the lowest sound one was taken. Each denser cell starts from that site in a smaller repeat, with no new search, so it needn't be the lowest form at its coverage, and whether it would form wasn't calculated. Every cell was relaxed as a bicrystal with guests at one of its two boundaries, whose grains could part and slide, and then between perfect crystals as the clean one was. The guests are an ordered array, and not a random one. The dilute guest had no moment over 0.1 μB, so no cell has spin.", "tests": "On 15 ordered grain boundaries in 11 conductors, 25 Å of each crystal in the slab changed the resistance by at most 0.5%. Relaxing a region about 10 Å thicker around each of those boundaries changed its resistance by at most 2%. As a second code, SIESTA with TBtrans repeated 200 of our smaller ordered boundaries in PBEsol, on the same structures and by the same formula. Of those, 95 had a guest, and 183 were drawn at random. It gave no result on 2 more. Our DFT code's whole resistance differed from SIESTA's by a median 1.3%, and by at most 20%. In seven null tests, in which the guest was the host's own atom in a shaken supercell, the resistance came within 1.5% of the clean boundary's, and our margin for a real change is twice that. Without the refined run, what the guests add in the main method moved by a median 0.2% of the clean boundary's resistance, and by at most 3%, in 51 cells of 19 cases. A null test at copper's coherent twin was then 3.6% off, so without that run the margin is 7% at a boundary that reflects under a tenth.", "lab_check": "We found no usable measurement of what a known amount of an impurity adds to a boundary's resistance. On elemental metals' clean boundaries this method missed its lab check, as in earlier studies, since real polycrystals resisted up to several times as much.", "the_dilute_site": {"about": "In r²SCAN, PBEsol and RPBE, on r²SCAN's structures, scaled to each method's lattice, at a fixed length and at 0 K. A negative energy favours the boundary over the guest's lowest site in the bulk. In 20 tests, twice the area moved such an energy by about 0.04 eV on average (3 to 6% of the mean size), and by 0.2 eV at most. The lab check above isn't of these energies.", "sort": "an added atom", "distance_from_the_boundary's_plane_A": 0.0, "segregation_energy_eV": {"r²SCAN": -1.88, "PBEsol": -1.9, "RPBE": -1.7}}, "by_coverage": [{"guests_per_nm2": 1.27, "guests'_spacing_along_their_rows_and_between_those_A": [9.3, 8.4], "doubts": ["Some of these results are doubtful; see the notes after them."], "results": {"r²SCAN": {"specific_resistance_fOhm_m2": 0.803, "conductance_per_fOhm_m2": 0.6181, "perfect_crystal's_ballistic_conductance_per_fOhm_m2": 1.23, "percent_of_channels_reflected": 49.6, "program's_estimate_of_the_k_sum's_error_in_the_conductance_percent": 0.8}, "PBEsol": {"specific_resistance_fOhm_m2": 0.767, "conductance_per_fOhm_m2": 0.6423, "perfect_crystal's_ballistic_conductance_per_fOhm_m2": 1.27, "percent_of_channels_reflected": 49.2, "program's_estimate_of_the_k_sum's_error_in_the_conductance_percent": 0.9}, "LAK": {"specific_resistance_fOhm_m2": 0.843, "conductance_per_fOhm_m2": 0.5922, "perfect_crystal's_ballistic_conductance_per_fOhm_m2": 1.18, "percent_of_channels_reflected": 49.9, "program's_estimate_of_the_k_sum's_error_in_the_conductance_percent": 0.7}}, "clean_boundary's_specific_resistance_fOhm_m2": {"r²SCAN": 0.666, "PBEsol": 0.636, "LAK": 0.703}, "added_resistance_fOhm_m2": {"r²SCAN": 0.137, "PBEsol": 0.13, "LAK": 0.14}, "added_as_percent_of_the_clean": {"r²SCAN": 20, "PBEsol": 20, "LAK": 20}, "agreement": "All 3 methods with a value have it raise the resistance, by 20%.", "in_r²SCAN": {"guest's_neighbours_within_1.25_times_its_shortest_bonds_A": {"Mo": [2.11, 2.11, 2.21, 2.21, 2.25, 2.25]}, "widening_over_the_clean_boundary_A": 0.03, "grains'_slide_from_the_start_A": 0.02, "largest_change_in_a_distance_under_3.5_A_from_the_start_A": 0.02, "guest's_Bader_charge_e": -1.49}, "notes_on_the_results": {"doubts": ["In r²SCAN and PBEsol this cell or the clean one lacks the second, refined self-consistent run, so their difference is less sure."]}}, {"guests_per_nm2": 3.19, "guests'_spacing_along_their_rows_and_between_those_A": [5.2, 6.0], "results": {"r²SCAN": {"specific_resistance_fOhm_m2": 0.997, "conductance_per_fOhm_m2": 0.552, "perfect_crystal's_ballistic_conductance_per_fOhm_m2": 1.23, "percent_of_channels_reflected": 55.0, "program's_estimate_of_the_k_sum's_error_in_the_conductance_percent": 0.8}, "PBEsol": {"specific_resistance_fOhm_m2": 0.964, "conductance_per_fOhm_m2": 0.5702, "perfect_crystal's_ballistic_conductance_per_fOhm_m2": 1.27, "percent_of_channels_reflected": 55.0, "program's_estimate_of_the_k_sum's_error_in_the_conductance_percent": 0.8}, "LAK": {"specific_resistance_fOhm_m2": 1.04, "conductance_per_fOhm_m2": 0.5304, "perfect_crystal's_ballistic_conductance_per_fOhm_m2": 1.18, "percent_of_channels_reflected": 55.2, "program's_estimate_of_the_k_sum's_error_in_the_conductance_percent": 0.8}}, "clean_boundary's_specific_resistance_fOhm_m2": {"r²SCAN": 0.666, "PBEsol": 0.636, "LAK": 0.703}, "added_resistance_fOhm_m2": {"r²SCAN": 0.331, "PBEsol": 0.327, "LAK": 0.338}, "added_as_percent_of_the_clean": {"r²SCAN": 50, "PBEsol": 51, "LAK": 48}, "agreement": "All 3 methods with a value have it raise the resistance, by 48% to 51%.", "in_r²SCAN": {"guest's_neighbours_within_1.25_times_its_shortest_bonds_A": {"Mo": [2.09, 2.09, 2.16, 2.19, 2.26, 2.27]}, "widening_over_the_clean_boundary_A": 0.08, "grains'_slide_from_the_start_A": 0.04, "largest_change_in_a_distance_under_3.5_A_from_the_start_A": 0.17, "guest's_Bader_charge_e": -1.49}}, {"guests_per_nm2": 6.37, "guests'_spacing_along_their_rows_and_between_those_A": [3.2, 5.0], "results": {"r²SCAN": {"specific_resistance_fOhm_m2": 1.05, "conductance_per_fOhm_m2": 0.5361, "perfect_crystal's_ballistic_conductance_per_fOhm_m2": 1.23, "percent_of_channels_reflected": 56.4, "program's_estimate_of_the_k_sum's_error_in_the_conductance_percent": 0.7}, "PBEsol": {"specific_resistance_fOhm_m2": 1.01, "conductance_per_fOhm_m2": 0.5567, "perfect_crystal's_ballistic_conductance_per_fOhm_m2": 1.26, "percent_of_channels_reflected": 56.0, "program's_estimate_of_the_k_sum's_error_in_the_conductance_percent": 0.7}, "LAK": {"specific_resistance_fOhm_m2": 1.11, "conductance_per_fOhm_m2": 0.5106, "perfect_crystal's_ballistic_conductance_per_fOhm_m2": 1.19, "percent_of_channels_reflected": 56.9, "program's_estimate_of_the_k_sum's_error_in_the_conductance_percent": 0.7}}, "clean_boundary's_specific_resistance_fOhm_m2": {"r²SCAN": 0.666, "PBEsol": 0.636, "LAK": 0.703}, "added_resistance_fOhm_m2": {"r²SCAN": 0.385, "PBEsol": 0.369, "LAK": 0.412}, "added_as_percent_of_the_clean": {"r²SCAN": 58, "PBEsol": 58, "LAK": 59}, "agreement": "All 3 methods with a value have it raise the resistance, by 58% to 59%.", "in_r²SCAN": {"guest's_neighbours_within_1.25_times_its_shortest_bonds_A": {"Mo": [2.04, 2.04, 2.14, 2.14, 2.34, 2.34]}, "widening_over_the_clean_boundary_A": 0.15, "grains'_slide_from_the_start_A": 0.12, "largest_change_in_a_distance_under_3.5_A_from_the_start_A": 0.15, "guest's_Bader_charge_e": -1.49}}], "the_boundary": {"about": "In r²SCAN, for the clean boundary in the periodic bicrystal. A bond joins atoms within 3.8 Å. An atom is disturbed if its neighbours lie, as a root mean square, over a tenth of the shortest bond from their places in either grain.", "lattice_constants_A": [3.151, 3.151, 3.151], "energy_J_m2": 1.835, "excess_volume_A3_per_A2": 0.24, "repeat's_area_A2": 15.7, "the_boundary's_plane_is": "no mirror or glide plane", "disturbed_atoms_per_nm2": 31.9, "net_bonds_missing_per_nm2": 12.7, "shortest_distances_A": {"bicrystal": {"Mo–Mo": 2.53}, "bulk": {"Mo–Mo": 2.73}}}, "structure_at_6.37_guests_per_nm2": {"guest's_place_among_the_atoms_between_counted_from_0": 10, "repeat_in_the_plane_A": [[3.1508, 0.0, 0.0], [1.5754, 4.9818, 0.0]], "lower_crystal": {"fills_the_heights_below_A": 3.609, "vectors_A": [[3.1508, 0.0, 0.0], [-1.5754, 4.9818, 0.0], [-1.5754, 1.9927, 0.9964]], "atoms_A": [["Mo", 2.819, 1.494, 6.1]]}, "atoms_between_A": [["Mo", 1.242, 2.491, 4.105], ["Mo", 2.821, 4.482, 5.109], ["Mo", 2.822, 1.494, 6.099], ["Mo", 1.242, 3.493, 7.105], ["Mo", 1.237, 0.503, 8.088], ["Mo", 2.83, 2.485, 9.081], ["Mo", 4.391, 4.468, 10.108], ["Mo", 1.287, 1.446, 11.041], ["Mo", 2.612, 3.508, 12.068], ["Mo", 3.206, 0.737, 13.276], ["N", 1.631, 2.035, 13.277], ["Mo", 3.801, 3.509, 14.486], ["Mo", 1.975, 1.447, 15.511], ["Mo", 2.021, 4.468, 16.444], ["Mo", 3.582, 2.485, 17.472], ["Mo", 2.025, 0.503, 18.464], ["Mo", 2.02, 3.493, 19.448], ["Mo", 3.591, 1.494, 20.453], ["Mo", 3.592, 4.482, 21.444], ["Mo", 2.019, 2.491, 22.447]], "upper_crystal": {"fills_the_heights_above_A": 22.943, "vectors_A": [[-3.1508, 0.0, 0.0], [1.5754, -4.9818, 0.0], [1.5754, -1.9927, 0.9964]], "atoms_A": [["Mo", 2.019, 3.487, 19.456]]}}, "run_times": ["r²SCAN relaxation between two leads, in our DFT code, 2 runs (33 to 34 atoms): 31 to 54 s each on 16 vCPUs (AMD EPYC).", "r²SCAN relaxation of a bicrystal and its third vector, in our DFT code, 2 runs (130 to 131 atoms): 11 to 15 s each on one H200.", "r²SCAN relaxation between two leads, in our DFT code, 2 runs (67 to 166 atoms): 14 to 23 s each on one H200.", "transmission in our DFT code, with no result as it passed its time limit, 2 runs: 7,204 s each on one H200.", "r²SCAN transmission in our DFT code, in which at least one calculation stopped for want of memory (246 atoms): 616 s on 32 vCPUs (AMD EPYC).", "r²SCAN transmission in our DFT code, 3 runs (49 to 246 atoms): 155 to 539 s each on one H200.", "PBEsol transmission in our DFT code, in which at least one calculation stopped for want of memory (246 atoms): 604 s on 32 vCPUs (AMD EPYC).", "PBEsol transmission in our DFT code, 4 runs (49 to 246 atoms): 127 to 423 s each on one H200.", "LAK transmission in our DFT code, 3 runs (49 to 246 atoms): 188 to 6,656 s each on one H200.", "r²SCAN relaxation of a bicrystal and its third vector, in our DFT code, 4 runs (26 to 53 atoms): 23 to 94 s each on 16 vCPUs (AMD EPYC).", "r²SCAN transmission in our DFT code (50 atoms): 8,816 s on 32 vCPUs (AMD EPYC).", "PBEsol transmission in our DFT code (50 atoms): 470 s on 32 vCPUs (AMD EPYC).", "LAK transmission in our DFT code (50 atoms): 12,353 s on 32 vCPUs (AMD EPYC)."]}